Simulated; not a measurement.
{"formula": "YScAu4Ga2", "space_group": "R-3m", "property": "electric field gradients and quadrupole couplings", "method": {"name": "r²SCAN", "program": "dft", "known_error": "These runs use's own PAW data, which differ from the ground state's."}, "notes": ["The gradients are for atoms at rest. Vzz is the tensor's principal value of largest size. A coupling is the size of eQVzz/h, for the isotope's tabulated quadrupole moment Q (Stone, IAEA, INDC(NDS)-0833, 2021). A site's number counts its element's sites in the structure's order.", "Spin–orbit coupling is left out, which can move the gradients at and beside Au. In our tests it moved some heavy elements' by next to nothing, and Bi's in Bi₂Se₃ by over half."], "caution": "Some of these results are doubtful; see the notes after them.", "values": {"sites": {"Y": {"Vzz_1e21_V_per_m2": 0.11, "asymmetry": 0.0}, "Sc": {"Vzz_1e21_V_per_m2": 0.11, "asymmetry": 0.0, "isotope": "45Sc", "quadrupole_coupling_size_MHz": 0.591, "highest_NQR_line_MHz": 0.127}, "Au1": {"Vzz_1e21_V_per_m2": -3.35, "asymmetry": 0.0, "Vzz_axis": "along c (along its bonds to Ga and Y)", "isotope": "197Au", "quadrupole_coupling_size_MHz": 44.4, "highest_NQR_line_MHz": 22.2}, "Au2": {"Vzz_1e21_V_per_m2": 16.4, "asymmetry": 0.0, "Vzz_axis": "along c (towards a neighbouring Sc)", "isotope": "197Au", "quadrupole_coupling_size_MHz": 217, "highest_NQR_line_MHz": 108}, "Ga": {"Vzz_1e21_V_per_m2": 2.07, "asymmetry": 0.0, "isotope": "69Ga", "quadrupole_coupling_size_MHz": 8.56, "highest_NQR_line_MHz": 4.28}}}, "structure": {"cell": {"a": 4.645, "c": 24.135}, "sites": [["Y", "3a", 0, 0, 0], ["Sc", "3b", 0, 0, 0.5], ["Au", "6c", 0, 0, 0.1296], ["Au", "6c", 0, 0, 0.3864], ["Ga", "6c", 0, 0, 0.249]], "relaxed_in": "r²SCAN", "starting_structure": "a calculated one from the Alexandria database"}, "ground_state": {"method": "r²SCAN", "program": "dft", "energy_above_hull_meV_per_atom": 84, "magnetic_order": "none"}, "notes_on_the_results": {"notes": ["By Löwdin's projections in the DFT code, Au1's d orbitals hold 9.62 electrons, and dxy + dx²−y² − (dxz + dyz)/2 − dz² is −0.01, with z along the axis of Vzz; Au2's d orbitals hold 9.60 electrons, and dxy + dx²−y² − (dxz + dyz)/2 − dz² is 0.00, with z along the axis of Vzz. These counts move charge from anions to cations, so they compare only between sites with like neighbours, and to about 0.03 electron. A positive imbalance makes Vzz more positive, but uneven p orbitals, which aren't counted, often outweigh it.", "The gradient at Au1 and Au2 is less sure than the known error says. Those of linear gold(I) were 11 to 38% too small, and those of square-planar gold(III) up to 1.9 mm/s off, most of all where the measured one is near zero.", "At Y, Sc and Ga, a coarser mesh of k-points may change the gradient by up to a quarter, or by 0.04 × 10²¹ V/m² where it is small."]}, "run_times": {"this_property": ["r²SCAN single point with electric field gradients (8 atoms, 2,916 k-points): 1.8 min on 4 vCPUs (Intel Xeon).", "r²SCAN single point with electric field gradients on a coarser k-mesh as a check (8 atoms, 1,372 k-points): 36 s on 4 vCPUs (Intel Xeon).", "r²SCAN single point (8 atoms, 784 k-points): 31 s on 4 vCPUs (AMD EPYC).", "Together these used 12 vCPU-minutes."]}}